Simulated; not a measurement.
{"formula": "Cs2Ti2O5", "space_group": "C2/m", "property": "effective masses", "method": {"name": "r²SCAN without spin–orbit coupling or phonons, as the bare bands' conductivity masses, averaged over each edge's carriers at 300 K", "program": "The DFT code and BoltzTraP2 26.3.1"}, "notes": ["A carrier's mass is the harmonic mean over directions.", "The distance to the next band is the least at one k-point, among the states within 0.1 eV of the edge.", "Values are capped at 50 mₑ. A heavier mass is only rough, and the interpolation's noise can make it far too light.", "Coordinates of k are in the reciprocal axes of the conventional cell.", "The remaining notes are on the crystal's structure and ground state.", "In a wide-gap oxide of Ti, V, Nb, Ta, Mo or W, the gap in r²SCAN is typically 0 to 15% below the measured edge of absorption, by our tests."], "caution": "Some of these results are doubtful; see the notes after them.", "structure": {"cell": {"a": 11.406, "b": 3.847, "c": 7.511, "beta": 101.28}, "sites": [["Cs", "4i", 0.3958, 0, 0.6508], ["Ti", "4i", 0.1466, 0, 0.9183], ["O", "2a", 0, 0, 0], ["O", "4i", 0.1189, 0, 0.6854], ["O", "4i", 0.3216, 0, 0.019]], "relaxed_in": "r²SCAN", "starting_structure": "a calculated one, made by putting other elements into a structure from the Materials Project or the Crystallography Open Database and relaxing it with the learned potential PET-OMat"}, "values": {"electron_mass_mₑ": 4.3, "electron_masses_by_direction_mₑ": {"along b": 1.9, "along a": 5.5, "normal to the ab plane": "over 50"}, "electron_density_of_states_mass_mₑ": 6.6, "effective_density_of_conduction_states_at_300_K_per_cm3": 4.3e+20, "conduction_bottom_at": "Γ", "distance_to_the_next_conduction_band_eV": 0.92, "hole_mass_mₑ": 8.4, "hole_masses_by_direction_mₑ": {"along b": 4.3, "at 4° from the normal to the bc plane": 12, "at 4° from c": 23}, "hole_density_of_states_mass_mₑ": 17, "effective_density_of_valence_states_at_300_K_per_cm3": 1.7e+21, "valence_top_at": "near k = (0.01, 0.4, 0.48)", "distance_to_the_next_valence_band_eV": 0.06}, "ground_state": {"method": "r²SCAN", "program": "dft", "energy_above_hull_meV_per_atom": 0, "magnetic_order": "none"}, "notes_on_the_results": {"notes": ["Electrons, whose edge lies at Γ: 1.92 mₑ along b, 5.46 along a and 6400 normal to the ab plane, with a harmonic mean of 4.26. Their density-of-states mass, with all bands and valleys, is 6.65 mₑ. At the edge's own wavevector, the next band lies 1.09 eV higher. Among the states within 0.1 eV of the edge, that vertical distance falls to about 0.92 eV.", "HSE06 puts the valence top at Γ, so the holes' masses may differ from these."], "on_the_method": {"known_error": "We have no test on bands as narrow as its electrons' and holes', whose masses depend strongly on the functional, and whose real carriers often hop as small polarons."}}, "run_times": {"this_property": ["r²SCAN single point with band energies, 3 runs (9 atoms, 60 k-points): from 5 s (bands at 41 k-points) to 15 s (bands at 112 k-points) on 4 vCPUs (AMD EPYC), summing to 26 s.", "r²SCAN single point with band energies, 3 runs (9 atoms, 60 k-points): from 8 s (bands at 320 k-points) to 23 s (bands at 293 k-points) on 16 vCPUs, summing to 39 s.", "BoltzTraP2, band interpolation and Boltzmann transport (9 atoms, 4 bands, 410 irreducible k-points): 8 s on 4 vCPUs (Intel Xeon).", "Together these used 13 vCPU-minutes."]}}